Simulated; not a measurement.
{"formula": "PdCu2Au9", "space_group": "P4/mmm", "property": "electric field gradients and quadrupole couplings", "method": {"name": "r²SCAN", "program": "dft", "known_error": "These runs use's own PAW data, which differ from the ground state's."}, "notes": ["The gradients are for atoms at rest. Vzz is the tensor's principal value of largest size. A coupling is the size of eQVzz/h, for the isotope's tabulated quadrupole moment Q (Stone, IAEA, INDC(NDS)-0833, 2021). A site's number counts its element's sites in the structure's order.", "Spin–orbit coupling is left out, which can move the gradients at and beside Au. In our tests it moved some heavy elements' by next to nothing, and Bi's in Bi₂Se₃ by over half."], "caution": "Some of these results are doubtful; see the notes after them.", "values": {"sites": {"Pd": {"Vzz_1e21_V_per_m2": null}, "Cu": {"Vzz_1e21_V_per_m2": -0.05, "asymmetry": 0.0, "isotope": "63Cu", "quadrupole_coupling_size_MHz": 0.26, "highest_NQR_line_MHz": 0.13}, "Au1": {"Vzz_1e21_V_per_m2": 3.95, "asymmetry": 0.0, "Vzz_axis": "along c", "isotope": "197Au", "quadrupole_coupling_size_MHz": 52.2, "highest_NQR_line_MHz": 26.1}, "Au2": {"Vzz_1e21_V_per_m2": -5.88, "asymmetry": 0.09, "Vzz_axis": "at right angles to c", "isotope": "197Au", "quadrupole_coupling_size_MHz": 77.8, "highest_NQR_line_MHz": 39.0}, "Au3": {"Vzz_1e21_V_per_m2": -5.4, "asymmetry": 0.0, "Vzz_axis": "along c", "isotope": "197Au", "quadrupole_coupling_size_MHz": 71.4, "highest_NQR_line_MHz": 35.7}, "Au4": {"Vzz_1e21_V_per_m2": -1.14, "asymmetry": 0.26, "Vzz_axis": "at right angles to c", "isotope": "197Au", "quadrupole_coupling_size_MHz": 15.0, "highest_NQR_line_MHz": 7.61}}}, "structure": {"cell": {"a": 4.041, "c": 12.03}, "sites": [["Pd", "1a", 0, 0, 0], ["Cu", "2g", 0, 0, 0.3332], ["Au", "1c", 0.5, 0.5, 0], ["Au", "2e", 0, 0.5, 0.5], ["Au", "2h", 0.5, 0.5, 0.3354], ["Au", "4i", 0, 0.5, 0.171]], "relaxed_in": "r²SCAN", "starting_structure": "a calculated one from the Alexandria database"}, "ground_state": {"method": "r²SCAN", "program": "dft", "energy_above_hull_meV_per_atom": 12, "magnetic_order": "none"}, "notes_on_the_results": {"notes": ["In 10²¹ V/m², Vzz comes out as −0.03 (asymmetry 0.00) at Pd. That isn't given as a value, since it changes much with the k-points.", "At Au4, a coarser mesh of k-points changes the gradient by 15%.", "By Löwdin's projections in the DFT code, Au1's d orbitals hold 9.76 electrons, and dxy + dx²−y² − (dxz + dyz)/2 − dz² is +0.01, with z along the axis of Vzz; Au2's d orbitals hold 9.76 electrons, and dxy + dx²−y² − (dxz + dyz)/2 − dz² is +0.02, with z along the axis of Vzz; Au3's d orbitals hold 9.76 electrons, and dxy + dx²−y² − (dxz + dyz)/2 − dz² is +0.01, with z along the axis of Vzz. These counts move charge from anions to cations, so they compare only between sites with like neighbours, and to about 0.03 electron. A positive imbalance makes Vzz more positive, but uneven p orbitals, which aren't counted, often outweigh it.", "The gradient at Au1, Au2, Au3 and Au4 is less sure than the known error says. Those of linear gold(I) were 11 to 38% too small, and those of square-planar gold(III) up to 1.9 mm/s off, most of all where the measured one is near zero.", "At Cu, a coarser mesh of k-points may change the gradient by up to a quarter, or by 0.04 × 10²¹ V/m² where it is small."]}, "run_times": {"this_property": ["r²SCAN single point with electric field gradients (12 atoms, 968 k-points): 79 s on 4 vCPUs (Intel Xeon).", "r²SCAN single point with electric field gradients on a coarser k-mesh as a check (12 atoms, 432 k-points): 30 s on 4 vCPUs (Intel Xeon).", "r²SCAN single point (12 atoms, 432 k-points): 28 s on 4 vCPUs (AMD EPYC).", "Together these used 9.1 vCPU-minutes."]}}